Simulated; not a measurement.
{"formula": "C3H6O2", "space_group": "Pnma", "property": "spin–orbit splittings at the band edges", "method": {"name": "r²SCAN with spin–orbit coupling", "program": "dft", "known_error": "In our tests on 11 semiconductors with no atom heavier than tellurium, r²SCAN's split-off energies were typically 5% under the measured ones (in Carrier and Wei, arXiv:cond-mat/0403409), while its gaps are usually too narrow, and its spin splittings have had only one test against measurement (Sakano et al., arXiv:1205.3005)."}, "notes": ["The bands, and so the gap, were made self-consistent with spin–orbit coupling, with no atom moved.", "The crystal has an inversion, which with time reversal keeps every level twofold, so no band's spins are split.", "Coordinates of k are in the reciprocal axes of the conventional cell.", "The remaining notes are on the crystal's structure and ground state.", "In a crystal of molecules, the gap in r²SCAN+rVV10 was typically 35 to 45% narrower than by G₀W₀ in our tests."], "values": {"r²SCAN_gap_without_the_coupling_eV": 4.29, "r²SCAN_gap_with_the_coupling_eV": 4.29, "valence_top_at": "zone-boundary point k = (0, 0.5, 0.5)", "conduction_bottom_at": "near k = (0, 0.33, 0)", "valence_spin_splitting_meV": 0, "valence_spin_splitting_coefficient_α_eV_Å": 0, "conduction_spin_splitting_meV": 0, "conduction_spin_splitting_coefficient_α_eV_Å": 0}, "structure": {"cell": {"a": 5.396, "b": 6.184, "c": 10.686}, "sites": [["C", "4c", 0.0681, 0.25, 0.502], ["C", "4c", 0.1646, 0.25, 0.6333], ["C", "4c", 0.2599, 0.25, 0.4009], ["H", "4c", 0.277, 0.25, 0.2196], ["H", "4c", 0.3665, 0.25, 0.6355], ["H", "8d", 0.0947, 0.107, 0.6818], ["H", "8d", 0.1206, 0.6081, 0.9159], ["O", "4c", 0.1468, 0.25, 0.283], ["O", "4c", 0.3469, 0.25, 0.0224]], "relaxed_in": "r²SCAN+rVV10", "starting_structure": "a measured one from the Crystallography Open Database"}, "ground_state": {"method": "r²SCAN+rVV10", "program": "dft", "energy_above_hull_meV_per_atom": 177, "magnetic_order": "none"}, "notes_on_the_results": {"notes": ["Without the coupling, neither edge is a threefold level that lies clear of the other bands, so no split-off energy is given.", "The remaining notes are on the crystal's structure and ground state.", "Its volume ends 7% smaller than in the measured structure from which it began. The calculation leaves out thermal and zero-point expansion.", "Another structure of this formula, a measured one (COD 5000204) in space group P2_1/c, made of separate C₃H₆O₂ molecules whose atoms are bonded differently, lies 87 meV per atom below the crystal."]}, "run_times": {"this_property": ["r²SCAN single point (44 atoms, 36 k-points): 13 s on 4 vCPUs (Intel Xeon).", "r²SCAN single point (44 atoms, 108 k-points): 15 s on 16 vCPUs (Intel Xeon).", "r²SCAN single point with band energies, 3 runs (44 atoms, 36 k-points): from 10 s (bands at 28 k-points) to 14 s (bands at 56 k-points) on 16 vCPUs (Intel Xeon), summing to 36 s.", "r²SCAN+SOC single point with band energies (44 atoms, 36 k-points, with a search for the band edges over many further k-points): 23 s on 16 vCPUs (Intel Xeon).", "Together these used 21 vCPU-minutes."]}}